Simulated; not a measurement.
{"formula": "In3Ga", "space_group": "Pmmn", "property": "Bader charges", "method": {"name": "r²SCAN, with Bader's analysis of the density", "program": "our DFT code", "known_error": "In our tests on over 100 crystals, our DFT code's and VASP's mean charges of an element differed by 0.01 e in the median, and by about 0.3 e at most, in perchlorates, where our DFT code's match a calculation with all the electrons."}, "notes": ["Sites are numbered by element in the order of the structure's list, and are given only where an element's atoms differ by 0.05 e or more.", "A Bader charge is not an oxidation state: in a salt it's usually smaller, and in an alloy it also counts how the atoms share the space.", "Our own script averages the atoms' charges, and gives any maximum of the density on a bond between two like atoms of a non-metal or metalloid to those atoms.", "Electrons between the atoms, as in an electride, count as an atom's unless the density has a maximum there."], "caution": "The crystal's structure or ground state is in some doubt; see the notes after the results.", "structure": {"origin_choice": 2, "cell": {"a": 4.213, "b": 8.419, "c": 5.624}, "sites": [["In", "2a", 0.25, 0.25, 0.2042], ["In", "4e", 0.25, 0.0369, 0.7546], ["Ga", "2b", 0.25, 0.75, 0.4286]], "relaxed_in": "r²SCAN", "starting_structure": "a calculated one from the Alexandria database"}, "values": {"mean_charges_e": {"In": 0.1, "Ga": -0.31}, "charges_of_unlike_sites_e": {"In1": 0.05, "In2": 0.13}, "mean_basin_volumes_Å3": {"In": 25.8, "Ga": 22.4}}, "ground_state": {"method": "r²SCAN", "program": "our DFT code", "energy_above_hull_meV_per_atom": 51, "magnetic_order": "none"}, "notes_on_the_results": {"notes": ["The remaining notes are on the crystal's structure and ground state.", "The crystal's relaxation moved far from the starting structure."]}, "run_times": {"this_property": ["Our DFT code, r²SCAN single point with Bader charges (8 atoms, 480 k-points): 45 s on 4 vCPUs (Intel Xeon)."]}}